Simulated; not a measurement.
{"formula": "Nb5Ga3", "space_group": "I4/mcm", "property": "cell", "units": {"volume": "Å³ per atom", "a": "Å", "c": "Å"}, "notes": ["A calculated cell leaves out zero-point and thermal expansion, unless its method names them.", "The starting structure is a calculated one from the Alexandria database, with 16 atoms in the primitive cell.", "A method without structure_from relaxed the crystal itself. Its time sums all of its runs on this crystal, with any search of magnetic orders. A method with structure_from starts from that ground state, whose runs its time leaves out, and so does one with relaxed_again_from, which then relaxes the crystal by its own method. Runs on elements and free atoms, which many crystals share, are mostly left out too. Machines differ, so like runs' times can differ severalfold. K-points are counted before symmetry."], "calculated": {"learned potentials": [{"method": "MACE-MPA-0 (a learned potential that was trained on PBE), at its own relaxed structure and not DFT's", "program": "UPET 0.3.1; MACE 0.3.16; ASE 3.30", "calculation": "a look by learned potentials", "values": {"volume": 16.97}, "vCPU_hours": 0.25, "longest_run": "The learned potentials MACE-MPA-0, PET-MAD, PET-OMat and PET-OMATPES, relaxation in each (30 atoms): 28 s on 4 vCPUs (AMD EPYC)", "time_is_shared_with": ["PET-MAD", "PET-OMATPES", "PET-OMat"]}, {"method": "PET-MAD (a learned potential that was trained on r²SCAN), at its own relaxed structure and not DFT's", "program": "UPET 0.3.1; MACE 0.3.16; ASE 3.30", "calculation": "a look by learned potentials", "values": {"volume": 16.84}, "vCPU_hours": 0.25, "longest_run": "The learned potentials MACE-MPA-0, PET-MAD, PET-OMat and PET-OMATPES, relaxation in each (30 atoms): 28 s on 4 vCPUs (AMD EPYC)", "time_is_shared_with": ["PET-OMATPES", "PET-OMat", "MACE-MPA-0"]}, {"method": "PET-OMat (a learned potential that was trained on PBE), at its own relaxed structure and not DFT's", "program": "UPET 0.3.1; MACE 0.3.16; ASE 3.30", "calculation": "a look by learned potentials", "values": {"volume": 17.16}, "vCPU_hours": 0.25, "longest_run": "The learned potentials MACE-MPA-0, PET-MAD, PET-OMat and PET-OMATPES, relaxation in each (30 atoms): 28 s on 4 vCPUs (AMD EPYC)", "time_is_shared_with": ["PET-MAD", "PET-OMATPES", "MACE-MPA-0"]}, {"method": "PET-OMATPES (a learned potential that was trained on r²SCAN), at its own relaxed structure and not DFT's", "program": "UPET 0.3.1; MACE 0.3.16; ASE 3.30", "calculation": "a look by learned potentials", "values": {"volume": 16.98}, "vCPU_hours": 0.25, "longest_run": "The learned potentials MACE-MPA-0, PET-MAD, PET-OMat and PET-OMATPES, relaxation in each (30 atoms): 28 s on 4 vCPUs (AMD EPYC)", "time_is_shared_with": ["PET-MAD", "PET-OMat", "MACE-MPA-0"]}], "the local density approximation": [{"method": "LDA", "program": "our DFT code", "values": {"volume": 16.08, "a": 10.17, "c": 4.976}, "vCPU_hours": 0.16, "longest_run": "Our DFT code, LDA single point (16 atoms, 360 k-points): 14 s on 4 vCPUs (AMD EPYC)"}], "GGAs": [{"method": "AM05", "program": "VASP 6.6.1", "values": {"volume": 16.41, "a": 10.234, "c": 5.013}}, {"method": "BLYP", "program": "our DFT code", "values": {"volume": 17.72, "a": 10.488, "c": 5.155}, "vCPU_hours": 0.39, "longest_run": "Our DFT code, BLYP single point (16 atoms, 160 k-points, spin-polarised, light settings): 26 s on 4 vCPUs (AMD EPYC)"}, {"method": "PBE", "program": "VASP 6.6.1", "values": {"volume": 17.03, "a": 10.356, "c": 5.08}}, {"method": "PBE", "program": "our DFT code", "values": {"volume": 17.02, "a": 10.355, "c": 5.079}, "vCPU_hours": 0.4, "longest_run": "Our DFT code, PBE single point (16 atoms, 160 k-points, spin-polarised, light settings): 21 s on 4 vCPUs (AMD EPYC)"}, {"method": "PBEsol", "program": "our DFT code", "values": {"volume": 16.45, "a": 10.245, "c": 5.015}, "vCPU_hours": 0.16, "longest_run": "Our DFT code, PBEsol single point (16 atoms, 160 k-points, spin-polarised, light settings): 14 s on 4 vCPUs (AMD EPYC)"}, {"method": "PBEsol", "program": "VASP 6.6.1", "values": {"volume": 16.45, "a": 10.246, "c": 5.015}}, {"method": "revPBE", "program": "our DFT code", "values": {"volume": 17.25, "a": 10.401, "c": 5.102}, "vCPU_hours": 0.41, "longest_run": "Our DFT code, revPBE single point (16 atoms, 160 k-points, spin-polarised, light settings): 22 s on 4 vCPUs (AMD EPYC)"}, {"method": "RPBE", "program": "our DFT code", "values": {"volume": 17.34, "a": 10.419, "c": 5.111}, "vCPU_hours": 0.46, "longest_run": "Our DFT code, RPBE single point (32 atoms, 80 k-points, spin-polarised, light settings): 25 s on 16 vCPUs (AMD EPYC)"}], "GGAs with dispersion forces": [{"method": "BEEF-vdW", "program": "VASP 6.6.1", "values": {"volume": 17.11, "a": 10.373, "c": 5.089}}, {"method": "optB86b-vdW", "program": "VASP 6.6.1", "values": {"volume": 16.72, "a": 10.296, "c": 5.047}}, {"method": "optB88-vdW", "program": "VASP 6.6.1", "values": {"volume": 16.98, "a": 10.345, "c": 5.077}}, {"method": "PBE+D3", "program": "our DFT code", "values": {"volume": 16.43, "a": 10.241, "c": 5.014}, "vCPU_hours": 0.16, "longest_run": "Our DFT code, PBE+D3 single point (16 atoms, 160 k-points, spin-polarised, light settings): 17 s on 4 vCPUs (AMD EPYC)"}, {"method": "rev-vdW-DF2", "program": "VASP 6.6.1", "values": {"volume": 16.76, "a": 10.304, "c": 5.052}}, {"method": "revPBE+D3", "program": "our DFT code", "values": {"volume": 16.15, "a": 10.185, "c": 4.982}, "vCPU_hours": 0.23, "longest_run": "Our DFT code, revPBE+D3 relaxation (16 atoms, 160 k-points, 6 steps): 19 s on 16 vCPUs (AMD EPYC)"}, {"method": "rVV10", "program": "VASP 6.6.1", "values": {"volume": 17.32, "a": 10.402, "c": 5.122}}, {"method": "vdW-DF-cx", "program": "VASP 6.6.1", "values": {"volume": 16.55, "a": 10.262, "c": 5.028}}, {"method": "vdW-DF2", "program": "VASP 6.6.1", "values": {"volume": 18.1, "a": 10.546, "c": 5.208}}, {"method": "vdW-DF3-opt2", "program": "VASP 6.6.1", "values": {"volume": 16.71, "a": 10.294, "c": 5.046}}], "meta-GGAs": [{"method": "LAK", "program": "VASP 6.6.1", "values": {"volume": 17.54, "a": 10.457, "c": 5.133}}, {"method": "MS2", "program": "VASP 6.6.1", "values": {"volume": 16.6, "a": 10.272, "c": 5.033}}, {"method": "OFR2", "program": "VASP 6.6.1", "values": {"volume": 16.6, "a": 10.264, "c": 5.042}}, {"method": "revTPSS", "program": "VASP 6.6.1", "values": {"volume": 16.54, "a": 10.258, "c": 5.031}}, {"method": "r²SCAN", "program": "our DFT code", "values": {"volume": 16.81, "a": 10.319, "c": 5.053}, "vCPU_hours": 0.71, "longest_run": "Our DFT code, r²SCAN relaxation (16 atoms, 160 k-points, 5 steps): 42 s on 16 vCPUs (Intel Xeon)"}, {"method": "r²SCAN", "program": "VASP 6.6.1", "values": {"volume": 16.81, "a": 10.316, "c": 5.056}}, {"method": "r²SCAN", "program": "ABINIT 10.8.3", "values": {"volume": 16.79, "a": 10.311, "c": 5.054}}, {"method": "r²SCAN+D3", "program": "our DFT code", "values": {"volume": 16.55, "a": 10.268, "c": 5.024}, "vCPU_hours": 0.2, "longest_run": "Our DFT code, r²SCAN+D3 single point (16 atoms, 160 k-points, spin-polarised, light settings): 22 s on 4 vCPUs (AMD EPYC)"}, {"method": "r²SCAN+D4", "program": "our DFT code", "values": {"volume": 16.71, "a": 10.298, "c": 5.042}, "vCPU_hours": 0.56, "longest_run": "Our DFT code, r²SCAN+D4 single point (32 atoms, 80 k-points, spin-polarised, light settings): 37 s on 16 vCPUs (Intel Xeon)"}, {"method": "r²SCAN+rVV10", "program": "our DFT code", "values": {"volume": 16.68, "a": 10.291, "c": 5.04}, "vCPU_hours": 0.23, "longest_run": "Our DFT code, r²SCAN+rVV10 single point with band energies (16 atoms, 160 k-points, bands at 129 k-points): 12 s on 16 vCPUs (AMD EPYC)"}, {"method": "r²SCAN-L", "program": "VASP 6.6.1", "values": {"volume": 16.88, "a": 10.321, "c": 5.071}}, {"method": "SCAN", "program": "VASP 6.6.1", "values": {"volume": 16.7, "a": 10.307, "c": 5.029}}], "hybrid functionals": [{"method": "B3LYP", "program": "our DFT code", "values": {"volume": 17.26, "a": 10.414, "c": 5.094}, "vCPU_hours": 4.7, "longest_run": "Our DFT code, B3LYP relaxation (16 atoms, 45 k-points, 6 steps): 4.8 min on 16 vCPUs (AMD EPYC)"}, {"method": "HSE06", "program": "our DFT code", "values": {"volume": 16.71, "a": 10.298, "c": 5.043}, "vCPU_hours": 4.4, "longest_run": "Our DFT code, HSE06 single point (16 atoms, 45 k-points): 4.5 min on 16 vCPUs (Intel Xeon)"}, {"method": "HSE06", "program": "VASP 6.6.1", "values": {"volume": 16.71, "a": 10.293, "c": 5.048}}, {"method": "HSE06+D3", "program": "our DFT code", "values": {"volume": 15.97, "a": 10.147, "c": 4.963}, "vCPU_hours": 3.7, "longest_run": "Our DFT code, HSE06+D3 relaxation (16 atoms, 45 k-points, 6 steps): 4.5 min on 16 vCPUs (AMD EPYC)"}, {"method": "HSEsol", "program": "our DFT code", "values": {"volume": 16.36, "a": 10.226, "c": 5.006}, "vCPU_hours": 4.9, "longest_run": "Our DFT code, HSEsol single point (16 atoms, 45 k-points, spin-polarised): 6.6 min on 16 vCPUs (Intel Xeon)"}, {"method": "PBE0", "program": "our DFT code", "values": {"volume": 16.7, "a": 10.305, "c": 5.033}, "vCPU_hours": 7.3, "longest_run": "Our DFT code, PBE0 relaxation (16 atoms, 45 k-points, 5 steps): 12 min on 16 vCPUs (AMD EPYC)"}, {"method": "r²SCAN0", "program": "our DFT code", "values": {"volume": 16.62, "a": 10.291, "c": 5.021}, "vCPU_hours": 9.4, "longest_run": "Our DFT code, r²SCAN0 single point (16 atoms, 45 k-points, spin-polarised): 20 min on 16 vCPUs (Intel Xeon)"}, {"method": "r²SCANh", "program": "our DFT code", "values": {"volume": 16.75, "a": 10.304, "c": 5.047}, "vCPU_hours": 4.6, "longest_run": "Our DFT code, r²SCANh single point (16 atoms, 45 k-points, spin-polarised): 5.8 min on 16 vCPUs (AMD EPYC)"}]}}